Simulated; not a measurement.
{"series": "The cleavage of rock-salt TaC", "what_changes": "the plane", "about": "These values are gathered from the members' own records, and the series may have further members that aren't given here. A pair of members is compared in the methods that have both. The methods disagree on it if two put it in opposite orders, each by more than any stated margin, and it's otherwise too close to tell if one is within that margin. Signs are counted likewise. A percentage is null where the mean size is within the margin. Agreement between methods doesn't show that they're right.", "quantities": [{"quantity": "the lowest relaxed work of separation, in J/m²", "methods_and_checks": ["The work of separation is the energy to part the crystal at a cut, per unit area, and so is the sum of the two new faces' energies. The rigid one moves the two sides apart with no atom relaxed, and the traction is its slope with the opening. r²SCAN relaxed a member in VASP 6.6.1 (a patched build), and any other functional is a single point on its structures, strained to its own lattice but for HSE06 and r²SCAN+rVV10. The main method missed its check against published measurements, most of them taken from abstracts or at second hand: Griffith's toughness was off by 64% (1.3 MPa√m) at the median of 12 measured planes of metallic crystals, and too low in 9, as plastic flow adds to the real one, and the order was right in 60% of the pairs whose measurements differ by over 30%. The plane of lowest toughness was one that is seen to cleave most readily in 36 of 47 crystals."], "members": [{"member": "(1 1 1)", "note": "From either of two starts, a single point for PBEsol's value kept under half the moments of the state that it repeats, so it may be another magnetic state's. From either of two starts, a single point for RPBE's value kept under half the moments of the state that it repeats, so it may be another magnetic state's. The narrow slab's relaxation reaches its held middle, whose bonds changed by up to 1.5% and whose forces reach 0.5 eV/Å. So a thicker slab may give a lower work. r²SCAN gave the host's atoms at the faces moments of up to 0.39 μB, though the crystal isn't a magnet. It tends to overstate metals' magnetism.", "r2SCAN": 6.37, "PBEsol": 6.89, "RPBE": 5.45, "r2SCAN+rVV10": 7.14}, {"member": "(1 0 0)", "r2SCAN": 3.32, "PBEsol": 3.63, "RPBE": 2.69, "r2SCAN+rVV10": 4.0}, {"member": "(1 1 0)", "note": "From either of two starts, a single point for PBEsol's value kept under half the moments of the state that it repeats, so it may be another magnetic state's. From either of two starts, a single point for RPBE's value kept under half the moments of the state that it repeats, so it may be another magnetic state's. The narrow slab's relaxation reaches its held middle, whose bonds changed by up to 0.6% and whose forces reach 0.5 eV/Å. So a thicker slab may give a lower work. r²SCAN gave the host's atoms at the faces moments of up to 0.19 μB, though the crystal isn't a magnet. It tends to overstate metals' magnetism. The wider slab's relaxation reaches its held middle, whose bonds changed by up to 1.0% and whose forces reach 0.8 eV/Å. So a thicker slab may give a lower work.", "r2SCAN": 5.08, "PBEsol": 5.51, "RPBE": 4.26, "r2SCAN+rVV10": 5.84}], "agreement": {"margin": 0.03, "all methods": {"on_each_member's_sign": {"agree": 3, "disagree": 0}, "on_each_pair's_order": {"agree": 3, "disagree": 0}}, "PBEsol against r2SCAN": {"on_each_member's_sign": {"agree": 3, "disagree": 0}, "on_each_pair's_order": {"agree": 3, "disagree": 0}, "mean_difference": 0.42, "mean_absolute_difference_as_percent_of_the_mean_size": 8.5, "mean_absolute_difference_in_changes_between_members_as_percent_of_their_mean_size": 6.9}, "RPBE against r2SCAN": {"on_each_member's_sign": {"agree": 3, "disagree": 0}, "on_each_pair's_order": {"agree": 3, "disagree": 0}, "mean_difference": -0.79, "mean_absolute_difference_as_percent_of_the_mean_size": 16.0, "mean_absolute_difference_in_changes_between_members_as_percent_of_their_mean_size": 9.5}, "r2SCAN+rVV10 against r2SCAN": {"on_each_member's_sign": {"agree": 3, "disagree": 0}, "on_each_pair's_order": {"agree": 3, "disagree": 0}, "mean_difference": 0.737, "mean_absolute_difference_as_percent_of_the_mean_size": 15.0, "mean_absolute_difference_in_changes_between_members_as_percent_of_their_mean_size": 3.0}}}, {"quantity": "the rigid work of separation, in J/m²", "methods_and_checks": ["The work of separation is the energy to part the crystal at a cut, per unit area, and so is the sum of the two new faces' energies. The rigid one moves the two sides apart with no atom relaxed, and the traction is its slope with the opening. r²SCAN relaxed a member in VASP 6.6.1 (a patched build), and any other functional is a single point on its structures, strained to its own lattice but for HSE06 and r²SCAN+rVV10. The main method missed its check against published measurements, most of them taken from abstracts or at second hand: Griffith's toughness was off by 64% (1.3 MPa√m) at the median of 12 measured planes of metallic crystals, and too low in 9, as plastic flow adds to the real one, and the order was right in 60% of the pairs whose measurements differ by over 30%. The plane of lowest toughness was one that is seen to cleave most readily in 36 of 47 crystals."], "members": [{"member": "(1 1 1)", "note": "From either of two starts, a single point for PBEsol's value kept under half the moments of the state that it repeats, so it may be another magnetic state's. From either of two starts, a single point for RPBE's value kept under half the moments of the state that it repeats, so it may be another magnetic state's. The narrow slab's relaxation reaches its held middle, whose bonds changed by up to 1.5% and whose forces reach 0.5 eV/Å. So a thicker slab may give a lower work. r²SCAN gave the host's atoms at the faces moments of up to 0.39 μB, though the crystal isn't a magnet. It tends to overstate metals' magnetism.", "r2SCAN": 10.14, "PBEsol": 10.37, "RPBE": 8.98, "r2SCAN+rVV10": 10.82}, {"member": "(1 0 0)", "r2SCAN": 4.24, "PBEsol": 4.5, "RPBE": 3.57, "r2SCAN+rVV10": 4.93}, {"member": "(1 1 0)", "note": "From either of two starts, a single point for PBEsol's value kept under half the moments of the state that it repeats, so it may be another magnetic state's. From either of two starts, a single point for RPBE's value kept under half the moments of the state that it repeats, so it may be another magnetic state's. The narrow slab's relaxation reaches its held middle, whose bonds changed by up to 0.6% and whose forces reach 0.5 eV/Å. So a thicker slab may give a lower work. r²SCAN gave the host's atoms at the faces moments of up to 0.19 μB, though the crystal isn't a magnet. It tends to overstate metals' magnetism. The wider slab's relaxation reaches its held middle, whose bonds changed by up to 1.0% and whose forces reach 0.8 eV/Å. So a thicker slab may give a lower work.", "r2SCAN": 7.85, "PBEsol": 8.12, "RPBE": 6.88, "r2SCAN+rVV10": 8.54}], "agreement": {"margin": 0.03, "all methods": {"on_each_member's_sign": {"agree": 3, "disagree": 0}, "on_each_pair's_order": {"agree": 3, "disagree": 0}}, "PBEsol against r2SCAN": {"on_each_member's_sign": {"agree": 3, "disagree": 0}, "on_each_pair's_order": {"agree": 3, "disagree": 0}, "mean_difference": 0.253, "mean_absolute_difference_as_percent_of_the_mean_size": 3.4, "mean_absolute_difference_in_changes_between_members_as_percent_of_their_mean_size": 0.7}, "RPBE against r2SCAN": {"on_each_member's_sign": {"agree": 3, "disagree": 0}, "on_each_pair's_order": {"agree": 3, "disagree": 0}, "mean_difference": -0.933, "mean_absolute_difference_as_percent_of_the_mean_size": 12.6, "mean_absolute_difference_in_changes_between_members_as_percent_of_their_mean_size": 8.3}, "r2SCAN+rVV10 against r2SCAN": {"on_each_member's_sign": {"agree": 3, "disagree": 0}, "on_each_pair's_order": {"agree": 3, "disagree": 0}, "mean_difference": 0.687, "mean_absolute_difference_as_percent_of_the_mean_size": 9.3, "mean_absolute_difference_in_changes_between_members_as_percent_of_their_mean_size": 0.2}}}, {"quantity": "the peak of the rigid traction, in GPa", "methods_and_checks": ["The work of separation is the energy to part the crystal at a cut, per unit area, and so is the sum of the two new faces' energies. The rigid one moves the two sides apart with no atom relaxed, and the traction is its slope with the opening. r²SCAN relaxed a member in VASP 6.6.1 (a patched build), and any other functional is a single point on its structures, strained to its own lattice but for HSE06 and r²SCAN+rVV10. The main method missed its check against published measurements, most of them taken from abstracts or at second hand: Griffith's toughness was off by 64% (1.3 MPa√m) at the median of 12 measured planes of metallic crystals, and too low in 9, as plastic flow adds to the real one, and the order was right in 60% of the pairs whose measurements differ by over 30%. The plane of lowest toughness was one that is seen to cleave most readily in 36 of 47 crystals."], "members": [{"member": "(1 1 1)", "note": "From either of two starts, a single point for PBEsol's value kept under half the moments of the state that it repeats, so it may be another magnetic state's. From either of two starts, a single point for RPBE's value kept under half the moments of the state that it repeats, so it may be another magnetic state's. The narrow slab's relaxation reaches its held middle, whose bonds changed by up to 1.5% and whose forces reach 0.5 eV/Å. So a thicker slab may give a lower work. r²SCAN gave the host's atoms at the faces moments of up to 0.39 μB, though the crystal isn't a magnet. It tends to overstate metals' magnetism.", "r2SCAN": 70.4, "PBEsol": 71.4, "RPBE": 63.7, "r2SCAN+rVV10": 72.0}, {"member": "(1 0 0)", "r2SCAN": 37.0, "PBEsol": 39.4, "RPBE": 33.7, "r2SCAN+rVV10": 38.8}, {"member": "(1 1 0)", "note": "From either of two starts, a single point for PBEsol's value kept under half the moments of the state that it repeats, so it may be another magnetic state's. From either of two starts, a single point for RPBE's value kept under half the moments of the state that it repeats, so it may be another magnetic state's. The narrow slab's relaxation reaches its held middle, whose bonds changed by up to 0.6% and whose forces reach 0.5 eV/Å. So a thicker slab may give a lower work. r²SCAN gave the host's atoms at the faces moments of up to 0.19 μB, though the crystal isn't a magnet. It tends to overstate metals' magnetism. The wider slab's relaxation reaches its held middle, whose bonds changed by up to 1.0% and whose forces reach 0.8 eV/Å. So a thicker slab may give a lower work.", "r2SCAN": 53.4, "PBEsol": 55.1, "RPBE": 48.3, "r2SCAN+rVV10": 55.2}], "agreement": {"margin": 0.3, "all methods": {"on_each_member's_sign": {"agree": 3, "disagree": 0}, "on_each_pair's_order": {"agree": 3, "disagree": 0}}, "PBEsol against r2SCAN": {"on_each_member's_sign": {"agree": 3, "disagree": 0}, "on_each_pair's_order": {"agree": 3, "disagree": 0}, "mean_difference": 1.7, "mean_absolute_difference_as_percent_of_the_mean_size": 3.2, "mean_absolute_difference_in_changes_between_members_as_percent_of_their_mean_size": 4.2}, "RPBE against r2SCAN": {"on_each_member's_sign": {"agree": 3, "disagree": 0}, "on_each_pair's_order": {"agree": 3, "disagree": 0}, "mean_difference": -5.03, "mean_absolute_difference_as_percent_of_the_mean_size": 9.4, "mean_absolute_difference_in_changes_between_members_as_percent_of_their_mean_size": 10.2}, "r2SCAN+rVV10 against r2SCAN": {"on_each_member's_sign": {"agree": 3, "disagree": 0}, "on_each_pair's_order": {"agree": 3, "disagree": 0}, "mean_difference": 1.73, "mean_absolute_difference_as_percent_of_the_mean_size": 3.2, "mean_absolute_difference_in_changes_between_members_as_percent_of_their_mean_size": 0.6}}}, {"quantity": "Griffith's toughness at its least, in MPa√m", "methods_and_checks": ["The work of separation is the energy to part the crystal at a cut, per unit area, and so is the sum of the two new faces' energies. The rigid one moves the two sides apart with no atom relaxed, and the traction is its slope with the opening. r²SCAN relaxed a member in VASP 6.6.1 (a patched build), and any other functional is a single point on its structures, strained to its own lattice but for HSE06 and r²SCAN+rVV10. The main method missed its check against published measurements, most of them taken from abstracts or at second hand: Griffith's toughness was off by 64% (1.3 MPa√m) at the median of 12 measured planes of metallic crystals, and too low in 9, as plastic flow adds to the real one, and the order was right in 60% of the pairs whose measurements differ by over 30%. The plane of lowest toughness was one that is seen to cleave most readily in 36 of 47 crystals."], "members": [{"member": "(1 1 1)", "note": "From either of two starts, a single point for PBEsol's value kept under half the moments of the state that it repeats, so it may be another magnetic state's. From either of two starts, a single point for RPBE's value kept under half the moments of the state that it repeats, so it may be another magnetic state's. The narrow slab's relaxation reaches its held middle, whose bonds changed by up to 1.5% and whose forces reach 0.5 eV/Å. So a thicker slab may give a lower work. r²SCAN gave the host's atoms at the faces moments of up to 0.39 μB, though the crystal isn't a magnet. It tends to overstate metals' magnetism.", "r2SCAN": 1.93}, {"member": "(1 0 0)", "r2SCAN": 1.45}, {"member": "(1 1 0)", "note": "From either of two starts, a single point for PBEsol's value kept under half the moments of the state that it repeats, so it may be another magnetic state's. From either of two starts, a single point for RPBE's value kept under half the moments of the state that it repeats, so it may be another magnetic state's. The narrow slab's relaxation reaches its held middle, whose bonds changed by up to 0.6% and whose forces reach 0.5 eV/Å. So a thicker slab may give a lower work. r²SCAN gave the host's atoms at the faces moments of up to 0.19 μB, though the crystal isn't a magnet. It tends to overstate metals' magnetism. The wider slab's relaxation reaches its held middle, whose bonds changed by up to 1.0% and whose forces reach 0.8 eV/Å. So a thicker slab may give a lower work.", "r2SCAN": 1.71}]}]}